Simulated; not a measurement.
{"formula": "HfZr4Rh", "space_group": "C2/m", "property": "optical response and colour of a metal", "method": {"name": "r²SCAN", "program": "dft", "known_error": "In our tests on 21 metals, its reflectance near 633 nm missed the measured one by 4 percentage points in the median, but by 19 to 28 in copper, TiN and AuAl₂, and in an earlier test by 38 in VN."}, "notes": ["The spectrum is that of independent particles, without local fields or spin–orbit coupling. The free electrons' damping isn't calculated, but taken as 0.1 eV. The transitions between bands are smeared by 0.1 eV, and their lifetimes, which would smooth peaks and dips, are left out.", "A reflectance is a flat surface's at normal incidence, and the colour is that of its mirror reflection in daylight. They and ε are means over polarisations. The film is free-standing and has that mean ε, and the sunlight is AM1.5G. The sphere is far smaller than the wavelength, and a value for a range is a mean over photon energy.", "The lowest plasmon is taken as the first energy at which ε₁ rises through zero with an ε₂ under 2, or under 5 if that zero is sharp. The strongest peak of energy loss can lie far higher. Over 8 eV ε₁ often grazes zero, so the plasmon can be many eV wide, and another zero could have counted. Its energy hasn't been tested against measurement."], "structure": {"cell": {"a": 10.332, "b": 4.912, "c": 5.962, "beta": 123.72}, "sites": [["Hf", "2a", 0, 0, 0], ["Zr", "4i", 0.2984, 0, 0.6613], ["Zr", "4i", 0.3489, 0, 0.1874], ["Rh", "2c", 0, 0, 0.5]], "relaxed_in": "r²SCAN", "starting_structure": "a calculated one from the Alexandria database"}, "values": {"unscreened_plasma_energy_of_free_electrons_eV": 3.08, "least_unscreened_plasma_energy_over_polarisations_eV": 2.46, "polarisation_of_plasmon_and_onset": "in the direction in which the crystal conducts best", "lowest_plasmon_eV": 16.1, "interband_onset_eV": null, "reflectance_percent": {"450 nm": 53, "550 nm": 57, "633 nm": 60, "650 nm": 61}, "permittivity_at_633_nm": {"ε1": -4.4, "ε2": 24}, "interband_ε2": {"0.5 eV": 88, "0.75 eV": 64, "1 eV": 46, "1.25 eV": 39, "1.5 eV": 32, "2 eV": 23, "3 eV": 16, "5 eV": 10}, "plasmonic_quality_−ε1/ε2_at_633_nm": 0.18, "colour_CIELAB": {"L*": 80, "a*": 1, "b*": 4, "C*": 4}, "sunlight_absorbed_by_an_opaque_piece_percent": 38, "daylight_through_a_10_nm_film_percent": 21, "width_of_hyperbolic_range_eV": 0.0, "absorption_of_a_small_sphere_in_water_um2_per_um3": {"400 to 700 nm": 14, "700 to 1350 nm": 4.1}, "mean_interband_ε2_from_800_to_2500_nm": 51}, "ground_state": {"method": "r²SCAN", "program": "dft", "energy_above_hull_meV_per_atom": 68, "magnetic_order": "none"}, "notes_on_the_results": {"notes": ["The free electrons' plasma energy is 3.08 eV (3.6 along b, 3.0 at 11° from c and 2.5 at 44° from a). The plasmon is given for light polarised in the direction in which the crystal conducts best. With the transitions between bands, the lowest plasmon lies at 16.10 eV, where that polarisation's ε₁ rises through zero and ε₂, with the free electrons' part, is 0.77.", "For light polarised in the direction in which the crystal conducts best, the ε₂ of the transitions between bands is already over 1 at 0.3 eV, the lowest energy that is looked at, so no onset is given. A clear window, in which it stays under 1 just above the plasmon, is looked for only where the plasmon lies under 5 eV.", "At 633 nm, by axis, ε is −7.1 + 23i at 18° from c, −6.8 + 26i along b and 0.71 + 23i at 15° from a. Depending on the polarisation, the reflectance runs from 56 to 63%, a contrast of 7 points.", "The absorption of a small sphere of it in water has no strong, clear peak between 0.5 and 5 eV, but rises to 52 μm² per μm³ by 5 eV. The sphere's plasmon needs ε₁ near −3.5 and a small ε₂.", "From 0.42 eV to 2.47 eV, ε₁ is negative for one polarisation and positive for another, and that is the widest of several such stretches. But to count as hyperbolic it has to be larger in size than ε₂ in both, and no such range is 0.05 eV wide. Within that stretch it comes nearest at 1.04 eV, where ε is −10 + 55i nearly perpendicular to the ab plane and 6.1 + 40i at 6° from a."]}, "run_times": {"this_property": ["r²SCAN single point with independent-particle optics (6 atoms, 480 k-points, 240-point k-mesh for the optics, 113 bands, k·p interpolation between the k-points): 93 s on 4 vCPUs (AMD EPYC)."]}}